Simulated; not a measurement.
{"material": "amorphous SiO₂/largely crystalline HfO₂ with an oxide layer of 75% Dy and 25% Ca", "family": "dipole layers between amorphous silica and largely crystalline hafnia", "design": {"dopant": "Ca", "codopant": "Dy", "share": 75}, "added_cations_1e14_per_cm2": {"Ca": 1.81, "Dy": 5.44}, "method": "Learned potentials made this structure. NEP89 quenched the two films, and PET-MAD relaxed them, and then, with every mass set to 25 u, melted the middle of the stack at 5000 K, held it at 3200 K for 4.5 ps, cooled it to 1400 K in 9 ps and then to 100 K, and relaxed it. r²SCAN in our DFT code at 500 eV (PAW, Γ point, dipole correction) then relaxed it for up to 12 steps, towards 0.12 eV/Å. Atoms tagged 0 stayed where the potentials put them, and those tagged 2 moved as one body. The undoped stacks' and crystalline oxides' values were calculated beforehand in our DFT code, with the same PAW files. A threshold shift is the vacuum step of a blank, which is the same stack with a layer of HfO₂, less this stack's. The learned potential is poor for open 4f shells, so it melted Y in place of Dy, and only the DFT relaxation tells the two apart. There Dy is trivalent, with its 4f electrons held in the core, so their levels are left out of the gap.", "check_against_measurements": "This method missed its check: for six elements, differences between mean shifts were 0.32 V off, where 0.25 was allowed and predicting no change gives 0.44. That supports a large change's direction, and not its size. The other quantities are unchecked. No measured shift was compared for Ca. Measured with Dy alone, in other stacks: about −0.25 V from a 1 nm cap, of which an unknown share reached the interface (Van Elshocht et al., Journal of Vacuum Science and Technology B 27, 209, 2009).", "limits": "There is no silicon channel, gate metal or fixed charge, and the layer was put at the interface by hand. The potentials have no explicit long-range electrostatics. PET-MAD's energies favour large dipoles more than r²SCAN's do, so it probably exaggerates differences between layers. The slab's free faces can set its gap. The melt's height is fixed by an assumed volume for each oxide, which the added thickness mostly repeats.", "note": "This is one small glass. Its step scatters from glass to glass by 0.6 to 1.2 V, depending on the layer, so only the mean of many is a prediction. A state's shares are as our DFT code divides it among the atoms, and another division would give other shares.", "caution": "Some of these results are doubtful; see the notes after them.", "zero_of_the_shifts": "The blank only adds HfO₂ to HfO₂, which should shift nothing, yet its vacuum step lies 0.26 ± 0.05 V from that of the stack with no layer, for an unknown cause. So the zero of these shifts is unsure by about that much, and those from the blank were mostly more negative than the measured ones.", "threshold_shift_of_all_cells_V": {"mean": -0.595, "standard_error": 0.078, "cells": 128, "mean_from_the_stack_with_no_layer": -0.33}, "r2SCAN": {"vacuum_step_hafnia_less_silica_eV": -2.164, "slab_gap_eV": 3.178, "highest_filled_state_shares": {"O": 0.94, "Si": 0.04, "Hf": 0.0, "Ca": 0.02, "Dy": 0.0}, "lowest_empty_state_shares": {"O": 0.4, "Si": 0.0, "Hf": 0.59, "Ca": 0.02, "Dy": 0.0}, "threshold_shift_V": 0.639, "largest_force_left_eV_per_angstrom": 0.581, "dopants": {"Ca": {"effective_coordination_number": 4.09, "oxygen_bond_angstrom": 2.283, "share_of_its_oxygens_on_Si": 0.44, "share_of_its_oxygens_on_Hf": 0.56}, "Dy": {"effective_coordination_number": 4.83, "oxygen_bond_angstrom": 2.257, "share_of_its_oxygens_on_Si": 0.7, "share_of_its_oxygens_on_Hf": 0.43}}, "Si_O_Si_bridges": 38, "oxygens_on_one_Si": 20, "O_O_bonds": 0}, "structure_from_the_learned_potentials": {"cell_angstrom": [10.5, 10.5, 29.0], "elements": "O Si Si O O O Si O O O O Si O Si Si O Si Si O O O Si Si O O O O O O O O O Si O O O Si Si O O O Si O O O O Si O Si O Si O O O O Si O O Si Si O O Si Si O O Si O Si O O O Hf O O Hf O O Hf O O O Hf Hf Hf O O Hf O O Hf O O Hf O O O Hf O O O O O O Hf Hf O O O O O O O O O O O Hf Hf O O O O O O Hf Hf O O Hf O O Hf Hf Hf O O O O Hf O Hf Hf Hf O Ca O O O O Ca O O O O Dy Dy O O Dy Dy Dy Dy", "tags": "1101111001111010111110111011011110010100000000110000011001111100100100001221221122211221221112221111111221112112122212211121221222112222211112211111111111111111111", "positions_angstrom": [[1.586, 2.743, 9.787], [1.617, 8.025, 9.469], [0.545, 3.571, 8.878], [9.788, 1.576, 10.3], [10.313, 4.632, 9.892], [7.869, 3.826, 13.597], [4.848, 2.143, 11.738], [4.433, 6.752, 5.291], [5.133, 9.379, 5.787], [6.034, 9.291, 10.235], [4.861, 5.538, 9.534], [9.908, 6.062, 10.533], [8.977, 0.583, 13.255], [8.955, 9.348, 6.928], [0.883, 7.832, 16.961], [5.259, 4.156, 5.347], [1.825, 9.8, 11.952], [9.289, 9.713, 12.464], [0.404, 7.29, 10.273], [5.867, 3.338, 12.181], [6.475, 6.031, 12.936], [8.358, 6.497, 8.181], [5.39, 0.165, 14.146], [1.936, 7.728, 18.275], [3.426, 2.895, 11.626], [4.256, 7.725, 7.728], [8.594, 6.73, 9.763], [2.222, 4.187, 14.785], [6.817, 6.023, 8.105], [1.023, 3.395, 12.372], [8.518, 8.33, 12.969], [7.669, 6.089, 15.478], [5.964, 0.242, 9.507], [9.848, 2.943, 7.904], [9.446, 10.3, 8.142], [4.274, 0.291, 15.356], [4.066, 5.213, 5.725], [1.129, 4.472, 13.591], [5.896, 3.523, 7.757], [5.955, 1.586, 5.832], [10.474, 4.151, 5.614], [6.244, 3.152, 6.211], [1.408, 8.662, 7.965], [2.59, 8.597, 5.724], [10.284, 9.016, 6.002], [8.441, 7.936, 7.501], [6.359, 4.411, 13.338], [8.851, 9.668, 10.836], [6.064, 0.06, 6.445], [7.864, 3.404, 6.025], [1.165, 8.214, 6.432], [2.559, 4.74, 5.277], [1.379, 4.453, 7.781], [7.453, 0.895, 9.442], [1.791, 0.915, 11.833], [1.242, 4.994, 6.229], [0.971, 6.608, 6.26], [2.597, 6.74, 9.384], [1.902, 2.446, 11.354], [8.985, 0.392, 9.634], [5.13, 1.385, 10.337], [7.14, 4.229, 9.923], [9.262, 3.897, 6.689], [3.867, 6.323, 8.518], [2.069, 9.223, 10.444], [5.434, 0.229, 7.945], [4.122, 8.143, 6.13], [9.224, 5.68, 11.903], [6.134, 4.733, 8.819], [9.126, 5.378, 7.331], [7.634, 10.082, 6.288], [3.843, 5.244, 7.324], [2.231, 5.712, 19.315], [5.594, 7.591, 21.906], [5.593, 10.314, 21.712], [8.716, 2.999, 18.264], [9.094, 7.591, 21.904], [7.346, 5.105, 23.667], [3.881, 4.617, 15.956], [9.231, 4.672, 17.197], [9.096, 10.314, 21.713], [0.343, 2.664, 23.717], [9.094, 3.812, 23.294], [0.619, 4.23, 16.481], [5.592, 1.656, 16.63], [3.843, 5.105, 23.667], [9.092, 2.34, 21.904], [2.198, 9.627, 19.596], [3.843, 7.913, 23.719], [7.343, 2.663, 23.722], [9.113, 0.045, 19.6], [7.651, 6.44, 19.265], [5.398, 4.293, 14.66], [9.095, 9.061, 23.296], [0.344, 7.913, 23.719], [0.344, 10.356, 23.67], [9.855, 7.876, 17.529], [7.233, 5.625, 17.385], [5.268, 4.856, 17.631], [5.299, 2.324, 18.701], [3.751, 2.592, 16.46], [7.921, 8.979, 19.495], [7.365, 1.109, 20.111], [0.343, 5.106, 23.667], [2.094, 3.811, 23.294], [9.351, 7.519, 19.386], [0.505, 3.391, 18.471], [5.809, 0.017, 17.704], [7.344, 10.354, 23.67], [3.563, 1.143, 20.161], [2.072, 0.568, 18.164], [9.095, 5.065, 21.71], [0.455, 2.26, 15.929], [2.094, 10.314, 21.712], [5.594, 5.065, 21.711], [5.594, 2.34, 21.907], [3.173, 3.835, 19.606], [5.594, 3.812, 23.294], [7.343, 6.476, 22.194], [3.862, 6.564, 15.197], [2.326, 5.034, 17.388], [0.773, 6.564, 15.901], [2.094, 2.339, 21.905], [7.424, 2.751, 16.703], [3.844, 2.664, 23.72], [3.843, 1.225, 22.195], [5.258, 4.144, 19.518], [7.344, 7.913, 23.721], [2.093, 5.065, 21.711], [2.094, 9.061, 23.295], [4.123, 9.253, 19.572], [4.013, 6.276, 19.991], [0.343, 6.475, 22.193], [5.595, 9.061, 23.296], [0.342, 1.225, 22.194], [2.093, 7.591, 21.903], [3.844, 10.355, 23.671], [1.434, 9.06, 16.007], [1.163, 6.021, 13.157], [1.916, 2.259, 19.368], [0.405, 6.302, 20.046], [7.343, 1.225, 22.196], [3.843, 6.476, 22.193], [5.439, 0.485, 19.554], [9.159, 1.099, 17.966], [8.475, 3.209, 11.184], [7.263, 3.983, 19.193], [0.374, 9.323, 12.565], [0.399, 1.229, 20.161], [6.185, 7.283, 17.104], [5.782, 7.856, 19.151], [2.834, 9.209, 13.037], [5.841, 9.162, 13.808], [0.159, 9.128, 19.798], [4.85, 0.998, 12.87], [9.136, 6.157, 13.961], [8.658, 2.127, 14.792], [6.584, 1.09, 14.864], [10.254, 4.3, 14.501], [2.182, 7.601, 14.314], [5.899, 7.325, 14.946], [7.107, 7.814, 11.333], [2.182, 0.818, 15.994]]}, "structure_after_r2SCAN": {"cell_angstrom": [10.5, 10.5, 29.0], "elements": "O Si Si O O O Si O O O O Si O Si Si O Si Si O O O Si Si O O O O O O O O O Si O O O Si Si O O O Si O O O O Si O Si O Si O O O O Si O O Si Si O O Si Si O O Si O Si O O O Hf O O Hf O O Hf O O O Hf Hf Hf O O Hf O O Hf O O Hf O O O Hf O O O O O O Hf Hf O O O O O O O O O O O Hf Hf O O O O O O Hf Hf O O Hf O O Hf Hf Hf O O O O Hf O Hf Hf Hf O Ca O O O O Ca O O O O Dy Dy O O Dy Dy Dy Dy", "tags": "1101111001111010111110111011011110010100000000110000011001111100100100001221221122211221221112221111111221112112122212211121221222112222211112211111111111111111111", "positions_angstrom": [[1.61, 2.66, 9.65], [1.644, 7.979, 9.434], [0.545, 3.571, 8.878], [9.867, 1.518, 10.256], [10.32, 4.618, 9.907], [7.908, 3.52, 13.275], [4.769, 2.115, 11.658], [4.433, 6.752, 5.291], [5.133, 9.379, 5.787], [6.03, 9.365, 10.232], [4.866, 5.552, 9.532], [9.919, 6.073, 10.53], [9.254, 0.454, 13.175], [8.955, 9.348, 6.928], [1.017, 7.557, 16.581], [5.259, 4.156, 5.347], [1.859, 9.724, 11.909], [9.398, 9.582, 12.377], [0.374, 7.315, 10.178], [5.627, 3.358, 12.201], [6.443, 5.896, 12.707], [8.358, 6.497, 8.181], [5.515, -0.073, 13.812], [1.99, 7.395, 17.901], [3.294, 2.736, 11.621], [4.256, 7.725, 7.728], [8.578, 6.675, 9.774], [2.31, 3.934, 14.456], [6.817, 6.023, 8.105], [0.868, 3.234, 12.168], [8.575, 8.291, 12.961], [7.897, 5.986, 15.07], [5.969, 0.295, 9.488], [9.848, 2.943, 7.904], [9.446, 10.3, 8.142], [4.508, -0.134, 15.102], [4.066, 5.213, 5.725], [1.185, 4.328, 13.321], [5.896, 3.523, 7.757], [5.955, 1.586, 5.832], [10.474, 4.151, 5.614], [6.244, 3.152, 6.211], [1.408, 8.662, 7.965], [2.59, 8.597, 5.724], [10.284, 9.016, 6.002], [8.441, 7.936, 7.501], [6.491, 4.316, 13.171], [8.878, 9.62, 10.794], [6.064, 0.06, 6.445], [7.864, 3.404, 6.025], [1.165, 8.214, 6.432], [2.559, 4.74, 5.277], [1.379, 4.453, 7.781], [7.475, 0.927, 9.484], [1.651, 0.785, 11.687], [1.242, 4.994, 6.229], [0.971, 6.608, 6.26], [2.559, 6.658, 9.347], [1.8, 2.302, 11.214], [8.997, 0.37, 9.622], [5.1, 1.47, 10.221], [7.104, 4.204, 9.948], [9.262, 3.897, 6.689], [3.867, 6.323, 8.518], [2.251, 9.058, 10.475], [5.434, 0.229, 7.945], [4.122, 8.143, 6.13], [9.347, 5.77, 11.971], [6.134, 4.733, 8.819], [9.126, 5.378, 7.331], [7.634, 10.082, 6.288], [3.843, 5.244, 7.324], [2.216, 5.139, 19.002], [5.566, 7.08, 21.488], [5.565, 9.803, 21.294], [8.82, 2.734, 18.064], [9.066, 7.08, 21.486], [7.318, 4.594, 23.249], [3.987, 4.369, 15.659], [9.311, 4.239, 16.75], [9.068, 9.803, 21.295], [0.315, 2.153, 23.299], [9.066, 3.301, 22.876], [0.737, 3.859, 16.12], [5.708, 1.302, 16.311], [3.815, 4.594, 23.25], [9.064, 1.829, 21.486], [2.225, 9.192, 19.134], [3.815, 7.402, 23.301], [7.315, 2.152, 23.305], [9.091, -0.436, 19.164], [7.75, 5.854, 18.546], [5.829, 4.298, 14.696], [9.067, 8.55, 22.878], [0.316, 7.402, 23.301], [0.317, 9.844, 23.252], [9.94, 7.543, 16.999], [7.233, 5.055, 16.66], [5.297, 4.382, 17.368], [5.265, 1.807, 18.33], [3.946, 2.281, 15.891], [7.948, 8.432, 19.006], [7.32, 0.5, 19.738], [0.315, 4.594, 23.25], [2.066, 3.3, 22.876], [9.364, 7.021, 18.816], [0.605, 3.152, 18.229], [5.984, -0.414, 17.307], [7.316, 9.843, 23.252], [3.516, 0.601, 19.743], [2.149, 0.182, 17.669], [9.068, 4.554, 21.292], [0.607, 1.963, 15.571], [2.067, 9.803, 21.295], [5.566, 4.554, 21.293], [5.566, 1.829, 21.489], [3.209, 3.309, 19.258], [5.566, 3.3, 22.876], [7.315, 5.965, 21.776], [4.0, 6.255, 14.73], [2.443, 4.684, 17.033], [0.996, 6.347, 15.471], [2.066, 1.828, 21.487], [7.423, 2.593, 16.466], [3.816, 2.153, 23.302], [3.816, 0.714, 21.778], [5.324, 3.613, 19.185], [7.316, 7.402, 23.303], [2.065, 4.554, 21.293], [2.066, 8.55, 22.877], [4.151, 8.753, 19.078], [3.961, 5.806, 19.627], [0.315, 5.964, 21.775], [5.567, 8.55, 22.878], [0.314, 0.714, 21.776], [2.066, 7.08, 21.485], [3.816, 9.844, 23.253], [1.553, 8.788, 15.642], [1.395, 5.847, 12.826], [1.926, 1.775, 18.953], [0.376, 5.848, 19.615], [7.315, 0.714, 21.778], [3.815, 5.965, 21.775], [5.438, -0.056, 19.122], [9.13, 0.851, 17.65], [8.62, 3.213, 11.03], [7.305, 3.346, 19.158], [0.454, 9.05, 12.437], [0.394, 0.76, 19.728], [6.072, 6.71, 16.627], [5.77, 7.262, 18.645], [2.823, 9.384, 13.139], [5.904, 8.948, 13.27], [0.149, 8.695, 19.298], [4.88, 0.887, 12.697], [9.602, 6.444, 13.961], [8.776, 1.986, 14.572], [6.75, 0.787, 14.543], [10.326, 4.256, 14.268], [2.411, 7.389, 13.968], [6.026, 7.135, 14.594], [7.016, 7.877, 11.381], [2.34, 0.429, 15.439]]}, "notes_on_the_results": {"known_limit": "Where our DFT code holds a lanthanide's 4f shell in the core, it uses pslibrary's PAW files with an added f projector. That projector was set by agreement with VASP, so a repeat in VASP isn't wholly independent. "}, "run_times": ["melt and quench of 2 cells with the learned potential PET-MAD, 64 runs (163 atoms): 2,611 to 8,496 s each on 4 vCPUs (AMD EPYC, Intel Xeon).", "r²SCAN relaxation in our DFT code, 128 runs (163 atoms): 133 to 1,072 s each on 16 vCPUs (AMD EPYC, Intel Xeon).", "HSE06 single point in our DFT code, 4 runs (163 atoms): 507 to 1,267 s each on 16 vCPUs (AMD EPYC, Intel Xeon)."]}